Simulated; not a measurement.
{"formula": "Ni2FeSe6", "space_group": "C2/m", "property": "one free layer's structure and bands, and the energy to peel it off the crystal", "method": {"name": "r²SCAN+rVV10", "program": "dft", "known_error": "Layers with moments or a Hubbard U are all but untested against measurement, and in our tests of r²SCAN+rVV10 on others its exfoliation energies lay within the wide scatter of measurements for three crystals and 35% under the one measurement for a fourth, and of gapless layers only graphene has been compared, whose work function it put 0.3 eV too low."}, "notes": ["Energies are for each Å² that the layer has in the crystal.", "The layer's values leave out spin–orbit coupling.", "The free layer keeps the order of spins that it has within the crystal, and no other was tried.", "r²SCAN can give a metal moments that the real one lacks, so the layer's may be false, and so may the bands that it has with them.", "The shortest contact between the crystal's layers is Se–Se.", "The layer was relaxed with about 14 Å of vacuum between its images, keeping its symmetry, and wasn't tested for distortions or unstable vibrations. Its cell is converged to about 0.3% by its stress, with any steps made between relaxations in fixed cells.", "The space group and the ground state are the bulk crystal's, as are the sizes of the errors in the later notes, though their warnings about the method hold for the layer too.", "The remaining notes are on the crystal's structure and ground state.", "Without a U, r²SCAN+rVV10 can turn an insulating sulfide or selenide with moments into a metal, as r²SCAN did GaV₄S₈ in our tests, though most such metals had no gap in HSE06 either.", "r²SCAN+rVV10 can give a metal moments that are too large, or that the real one lacks, and can choose the wrong order."], "caution": "Some of these results are doubtful; see the notes after them.", "values": {"exfoliation_energy_meV_per_Å2": 27.6, "exfoliation_energy_meV_per_atom": 100, "layer_band_gap_eV": 0.0, "layer_states_at_fermi_level_per_eV_per_atom": 0.15, "layer_band_overlap_eV": 0.18, "layer_work_function_eV": 5.24, "layer_magnetic_order": "antiferromagnetic", "layer_thickness_between_outermost_nuclei_Å": 2.68, "layer_strain_when_freed_percent": {"least": -2.6, "greatest": -2.0}, "layer_spacing_in_the_crystal_Å": 5.13, "shortest_contact_between_layers_Å": 3.26}, "structure": {"free_layer": {"layer_group_in_its_standard_setting": "c2/m11", "cell": {"a": 6.881, "b": 9.179, "gamma": 100.69}, "columns": ["element", "x", "y", "height_Å", "moment_within_its_sphere_μB"], "atoms": [["Ni", 0.1665, 0.6659, -0.012, 0.0], ["Ni", 0.6665, 0.6659, -0.012, 0.0], ["Ni", 0.3335, 0.3341, 0.012, 0.0], ["Ni", 0.8335, 0.3341, 0.012, 0.0], ["Fe", 0.0, 0.0, 0.0, 2.09], ["Fe", 0.5, 0.0, 0.0, -2.09], ["Se", 0.2218, 0.8858, -1.339, 0.0], ["Se", 0.7218, 0.8858, -1.339, 0.0], ["Se", 0.0566, 0.2249, -1.303, -0.02], ["Se", 0.5565, 0.2249, -1.303, 0.02], ["Se", 0.3888, 0.5539, -1.27, 0.0], ["Se", 0.8888, 0.5539, -1.27, 0.0], ["Se", 0.1112, 0.4461, 1.27, 0.0], ["Se", 0.6112, 0.4461, 1.27, 0.0], ["Se", 0.4435, 0.7751, 1.303, 0.02], ["Se", 0.9435, 0.7751, 1.303, -0.02], ["Se", 0.2782, 0.1142, 1.339, 0.0], ["Se", 0.7782, 0.1142, 1.339, 0.0]], "relaxed_in": "r²SCAN+rVV10"}, "bulk_crystal": {"cell": {"a": 18.407, "b": 3.534, "c": 5.128, "beta": 90.29}, "sites": [["Ni", "4i", 0.3326, -0.5, 1.0039], ["Fe", "2b", 0, 0.5, 0], ["Se", "4i", -0.056, 0, 0.2529], ["Se", "4i", 0.2775, 0, 0.2398], ["Se", "4i", 0.3868, 0, 0.759]], "relaxed_in": "r²SCAN+rVV10", "starting_structure": "a calculated one from the Alexandria database"}}, "ground_state": {"method": "r²SCAN+rVV10", "program": "dft", "energy_above_hull_meV_per_atom": 42, "magnetic_order": "antiferromagnetic"}, "notes_on_the_results": {"notes": ["The layer's bands overlap only slightly, and the method makes gaps too narrow, so the real layer may have one.", "The cell given is the layer's magnetic one, with 2 times the area of its chemical cell.", "Another pattern of opposed spins may be lower in the crystal.", "The remaining notes are on the crystal's structure and ground state.", "Against the structure on which the magnetic orders were first compared, the lowest one's relaxation strains the crystal by up to 19.9% and shifts atoms by up to 0.45 Å."]}, "run_times": {"this_property": ["r²SCAN+rVV10 single point, 10 runs (18 atoms, spin-polarised): from 50 s (48 k-points, cell with vacuum) to 3.8 min (624 k-points) on 16 vCPUs (AMD EPYC), summing to 24 min.", "r²SCAN+rVV10 relaxation in a fixed cell, 6 runs (18 atoms, 48 k-points, spin-polarised, cell with vacuum): from 38 s to 63 s (both of those: 4 steps) on 16 vCPUs (AMD EPYC), summing to 5.6 min.", "r²SCAN+rVV10 single point with band energies, 2 runs (18 atoms, 48 k-points, spin-polarised, cell with vacuum): 1.7 min (bands at 44 k-points) and 2.5 min (bands at 100 k-points) on 16 vCPUs (AMD EPYC).", "Together these used 9.0 vCPU-hours."]}}